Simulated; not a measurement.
{"film": "Ru", "face": "Ru(10-11)", "precursor": "Ru(C6H6)(chd)", "co_reactants": ["O3", "H2"], "abbreviations": {"chd": "1,3-cyclohexadiene, C6H8", "C6H6": "benzene, C6H6"}, "about": "A calculated cycle of thermal atomic layer deposition (ALD), in growth on one face of the film itself, so it says nothing of nucleation on another material. Its values are calculated, and use a measurement only where they say so. The precursor and the process may never have been tried, and volatility wasn't calculated. * marks an adsorbed species, (g) a gas and (s) a solid. Formulas show which atoms are joined, and no multiple bonds.", "caveat": "In rev-vdW-DF2's tests of this slab with Cl, CO and an adatom, a finer k-mesh than the energies' moved an energy of adsorption by up to 0.02 eV (1.0%), a wider cell (where the site was the same) by 0.008 eV (0.4%), and more held layers by 0.09 eV (4.8%), where the percentages are of those energies' mean size.", "series": ["Thermal ALD on Ru(10-11) with O3 and then H2, in which the metal's precursor changes", "Thermal ALD on Ru(10-11) from Ru(C6H6)(chd), in which the co-reactant changes", "Thermal ALD from Ru(C6H6)(chd) and O3 and then H2, in which the film or its face changes"], "conditions": "Ru(C6H6)(chd) at 10 Pa for 2 s, then O3 at 100 Pa for 10 s, then H2 at 100 Pa for 10 s, each followed by 5 s in vacuum.", "method": {"slab": "The slab was cut from the crystal at rev-vdW-DF2's lattice (a = 2.711, c = 4.276 Å), and is 6.5 Å thick, with its lowest 50% of atoms held. In rev-vdW-DF2 its surface energy is 10% above that of the lowest face that was tried, (0001).", "dft": "Plane-wave PAW DFT in our DFT code. Each adsorbed fragment and each step was calculated alone on a slab about 11 to 14 Å wide. Learned potentials proposed poses and paths, and rev-vdW-DF2 gave the structures and the adsorbates' harmonic vibrations. r²SCAN+rVV10, optB88-vdW and RPBE are single points on those. optB88-vdW is close kin to rev-vdW-DF2, so their agreement shows little. RPBE has no dispersion, and can leave a molecule unbound on those structures, which acts as a false barrier to its landing, so its kinetics means little for bulky precursors.", "network": "The steps were listed by rule: the loss of each ligand, the scissions of small fragments, chosen transfers of H and of ligands, and the ways to volatile products. A step outside that list may be faster. A metal complex or silane that any of our cycles doses is taken only in the pose in which it lands, even where a step makes it on the face. Some have a form that is lower by 0.2 to about 2 eV, so such a step can be far too slow. A larger ligand breaks down only by the one or two routes that a rough search with the learned potential PET-MAD found easiest, and takes H in one order. That choice matters: for one Ru precursor, adding other cycles' carbon fragments cut the growth 7 to 600 times, and the precursor's own deposition thousands of times.", "rates": "Harmonic transition-state theory, on the adsorbates' own modes less a saddle's lowest, with those under 50 cm⁻¹ raised to that, and ideal gases with their full entropy. There's no tunnelling, and equivalent paths count once. Diffusion and a molecule's landing in its adsorbed state are assumed to have no barrier. An atom joins or leaves a solid, with no barrier, as a bare adatom. On a flat face a lone one usually lies well above the solid, so the last ligand may leave more easily at a real step or island. A metal atom can also do so with one of the face's O, as at a kink, and in a further run with one halogen. Either can give etching, which may or may not be real. Where DFT's layers of a compound film's own elements, or of Al or Zn, gather into islands, atoms also pass straight between those and the solids, which can speed etching as well as growth, though a step's values are a lone adatom's. Other atoms first have to leave theirs.", "simulation": "Our own mean-field rate equations, with 15 sites a nm² and nothing fitted to measurements, ran from the clean face for up to 100 cycles. Residues can go on building up for thousands, so even a growth that isn't marked as still changing may later fall, or stop. By-products never return, one with a metal, Si or B but no C or H leaves no faster than its vapour pressure in that functional allows (where it isn't also a reactant, and the calculated solids and 100 Pa of O2 can make it up; RPBE's is often many powers of ten above the others', and can give false etching), and the face keeps its structure. In a cycle, residues stay on top and block the face, and a solid that their chemical potentials favour is only noted. The precursor was also run by itself, on the steps that all its cycles on this face share, and once more with its metal's carbides, nitrides, oxides and phosphides free to grow and one atomic layer of the film within reach. Any carbon of its own can also become graphite, with no barrier, in a third such run, and in no other. In those three its own O, and its N except on a nitride, are crowded as its other fragments are. No other solid has a surface of its own, so the model can miss the growth of an oxide that ends a real window. The cycles ended sooner only where they repeated exactly, or were very slow to integrate. Any others are marked as still changing if their deposit varied by over 5% plus 0.005 atoms a nm² in the last 30, unless they swing. A swing's mean can depend on the time steps. Bare foreign adatoms that are under 1e-20 a site name no solid, unless the face also holds islands of them, or bare carbon chains.", "crowding": "A fragment's binding weakens as in DFT's layers of it, or of one with the same two or more atoms other than H, and steeply beyond the densest, which a small cell can make too sharp for a large ligand. Any other, and NH3, is raised by the layer's spreading pressure times its van der Waals footprint, and if it's volatile by at most its binding. Any attraction in DFT's layers is left out, unless single atoms gather into islands. A gas with a calculated vapour pressure counts as volatile above 1e-4 Pa, a sharp switch that can itself start or stop the growth. Only this cycle's own layers lend their curves, so another cycle on this face may crowd the same fragment differently. A molecule that may lie on top of the layer takes almost no room, so one that evaporates slowly can pile up past a layer. A metal complex's saddle is raised as its reactants are, and any other by the mean of its two sides. There are no hydrogen bonds between unlike species, so NH3 and H2O are hindered too much. In 5678 of our rev-vdW-DF2 calculations of a fragment or a saddle in a layer of another, made after this rule was chosen, the mean rise was 0.52 eV, and 0.80 eV by this rule, whose mean error was 0.50 eV (77% of the rises' mean size). 40% of those layers were of O, CO, Cl or F, and 75% on pure metals. A full layer can jam, since a step's products need their whole size in it, which can give a false lack of growth. Growth can be very sensitive to those sizes: making one residue 7% smaller cut one cycle's a hundredfold, and giving fragments that differ only in H their own sizes, in place of one, moved some onsets by over 200 K, in several functionals alike. The model also assumes that H crowds only H, that bare metal atoms crowd only each other, that a co-reactant's own O, N, halogen, Si, B, Al or Zn species crowd only each other (but for O beside a halide or oxide precursor), and that all the rest crowd each other. In DFT's layers those groups do crowd each other. The assumption stands in for a real layer's defects and for reactions on top of it, so the groups' amounts can add up to more than a real face holds. One further run has a single group. Where a layer was calculated in two cells, and its lone fragment binds more strongly in the wider one than in the narrower, that gain is left out, as is any smaller repulsion. Here an adsorbed metal atom with two or more O and nothing else is crowded as those O are, since by its footprint it would take the place of a layer of O. DFT's few cells of such oxides among O crowd them less than that, so their escape may be underestimated."}, "checks_against_measurements": ["This model missed our pass mark against published processes (70% of each outcome right, and temperatures within 50 K, better than guessing their median and 75% in order). So did an earlier version, whose cases guided its changes. It ran at its own doses, on flat faces, and is fitted to no case, but wasn't built blind to any. Growth counted, self-limited or not, at any temperature that the paper tried, unless one foreign solid stayed favoured. The figures are rev-vdW-DF2's. Its new cases are too few for a pass. Of 6 processes that grew the metal, it grew it in 3, but all of those are just old cases with one more dose. In 6 that grew an oxide or a nitride, it grew no metal, but nothing else either. For 7 precursors, its temperatures of decomposition were a mean 219 K from the published ones (42% of the absolute temperature; +162 K with its sign), or 120 K (23%; +40 K) if their carbon can become graphite, against 85 K for guessing their median. Many of the published ones are only upper bounds, and one is disputed. On the old cases, which are no test of the changes, it grew the metal in 19 of the 24 that did (RPBE in 4, and rev-vdW-DF2 in 2 if every adsorbate crowds every other), and wrongly in 3 of the 11 that didn't. It was off by 78 K (16%; +58 K) in 18 lowest reported temperatures of growth, against 47 K for guessing, and by 267 K (50%; +255 K) in 8 of decomposition, or 126 K (24%; +37 K) with graphite, against 86 K. Temperatures outside 50 to 650 °C count as those ends, and without graphite 9 of the 15 precursors didn't decompose below 650 °C. Most of the processes that grew the metal burn the ligands of Ru, Rh or Ir, and none confirms the model's growth from a chloride, or of a silicide or an aluminide.", "The model also missed our pass mark on published processes for Co, Cu, Ni, Pt, W and four nitrides, with no silicide or aluminide among them. They were listed beforehand, but the model was then changed after runs on closely related cycles, and a few weren't calculated. In rev-vdW-DF2 it grew the metal in 13 of 15 that did (7 if every adsorbate crowds every other, and 4 in RPBE), though two of those were only a Cu precursor's own decomposition. The count stayed at 13 until more of nitrogen's steps were added, which made it 14, but that came after these results had been seen, so the gain is no test. It grew the metal in just 2 of 12 more that had been set aside as poorer tests. It grew a conducting nitride in 2 of 10 that did, and only from 450 °C. Of 28 that gave an oxide, another nitride or nothing, it wrongly grew the conductor in 11 (4 with that crowding), and nothing in 14. With O₂ or O₃ as the only co-reactant, all 12 processes of Co, Cu, Ni and W really gave oxides, but it gave the metal in 7. It was off by a mean 122 K (23% of the absolute temperature; +89 K with its sign) in 11 lowest reported temperatures of growth, most of all on the nitrides, against 79 K for guessing their median. In 11 temperatures of decomposition, many only bounds and none on Cu or Ni, it was off by 264 K (51%; +264 K), or 135 K (26%; +84 K) with graphite, against 66 K. Those figures count as 650 °C the 2 that didn't grow below that, and the 7 that didn't decompose (1 with graphite).", "Against the tabulated enthalpies of 26 whole reactions of 12 precursors (halides, carbonyls and RuO₄), for each molecule of precursor, the mean absolute error was 1.57 eV (47% of the mean size) in rev-vdW-DF2, 1.59 (47%) in r²SCAN+rVV10, 1.94 (57%) in optB88-vdW and 1.76 (52%) in RPBE. Every one was too far uphill in every method, so the methods' spread doesn't show this error. VASP repeated three of them in all but RPBE, and was a further 0.05 to 0.36 eV uphill (2% to 13% of the error). In rev-vdW-DF2, 93 differences between them of over 0.3 eV (5.1 on average) were 15% off, and 95% had the right sign. So rev-vdW-DF2 missed our pass mark (0.5 eV and 15%). For 3 that burn two precursors' ligands, the mean absolute error was 5.53 eV (8.9% of the mean size) in rev-vdW-DF2, 4.46 (7.1%) in r²SCAN+rVV10, 5.67 (9.1%) in optB88-vdW and 4.88 (7.8%) in RPBE. So rev-vdW-DF2 missed our pass mark (the same).", "Against 15 barriers of small molecules on Ru, Rh, Ir and NiAl, derived from measurements (three are those of functionals that match molecular beams, one of them RPBE), the mean absolute error was 0.41 eV (46% of the mean size) in rev-vdW-DF2, 0.50 (55%) in r²SCAN+rVV10, 0.35 (39%) in optB88-vdW and 0.16 (18%) in RPBE. On average rev-vdW-DF2 put the 7 from the gas 0.56 eV (77%) too low, the 5 splittings on the surface 0.29 eV (31%) too low and the 3 recombinations 0.28 eV (22%) too high. In rev-vdW-DF2, 29 differences between them of over 0.2 eV (0.87 on average) were 58% off, and 86% had the right sign. So rev-vdW-DF2 missed our pass mark (0.2 eV and 25%, with differences under 50% off and 85% right in sign). RPBE met it. Trends between faces are barely tested. No measured case had a halogen, a precursor or a large ligand, or was on Mo or a silicide.", "Against 9 binding energies of H, O and small molecules on Ru, Rh and Ir, derived from measurements, the mean absolute error was 0.33 eV (29% of the mean size) in rev-vdW-DF2, 0.49 (43%) in r²SCAN+rVV10, 0.33 (29%) in optB88-vdW and 0.29 (25%) in RPBE. In rev-vdW-DF2, all of them were too strong. RPBE's error is mostly that of NH₃ and two alkanes, which it binds too weakly or not at all. In rev-vdW-DF2, 7 differences between them of over 0.2 eV (0.61 on average) were 25% off, and 100% had the right sign. So rev-vdW-DF2 missed our pass mark (0.2 eV and 25%, with differences under 50% off and 85% right in sign). Trends between faces are barely tested. No measured case had a halogen, a precursor or a large ligand, or was on Mo or a compound."], "this_network": {"fragments": 95, "steps": {"with a saddle": 159, "with no saddle on their lowest proposed path": 2, "with an estimated top": 6}, "layers": 12}, "how_steps_are_given": "Each functional's list is the reaction energy and the barrier (electronic, in eV), and log10 of the rate constant per second at 200, 300 and 400 °C. All are for the bare face, and count from reactants that lie apart, so crowding changes them. A rate is the constant times each reactant's coverage, and a landing's is for one site at its dose's pressure. The bonds and the prefactor are rev-vdW-DF2's, and the prefactor goes with the electronic barrier at 300 °C. The lists of fastest steps rank only scissions, chosen transfers and desorption, and not additions or most other reverse steps, which may be faster.", "cycle": {"simulation": "rev-vdW-DF2's at 300 °C", "outcome": "self-limited growth", "its last cycle's balance for each Ru atom, to two figures, without traces but with side reactions, which an endless supply of gas can make huge": "Ru(C6H6)(chd)(g) + 1.2e+07 O3(g) + 3.5 H2(g) → Ru(s) + 0.096 C6H6(g) + 11 CO2(g) + 0.045 CO(g) + 1.8e+07 O2(g) + 10 H2O(g)", "route": "One closed route along that cycle's net flows, for one unit of Ru. Others run beside it, so its net reaction needn't be the balance. On balance this route takes up no H2.", "net": {"reaction": "Ru(C6H6)(chd)(g) + 31/3 O3(g) → Ru(s) + 12 CO2(g) + 7 H2O(g)", "electronic energy, and free energy at 200, 300 and 400 °C with each gas at 1 bar, in eV": {"rev-vdW-DF2": [-78.71, -83.43, -84.51, -85.58], "r²SCAN+rVV10": [-83.18, -87.9, -88.98, -90.05], "optB88-vdW": [-79.3, -84.01, -85.1, -86.16], "RPBE": [-79.58, -84.3, -85.38, -86.45]}, "agreement": "The functionals agree on the sign at 300 °C, where they differ by up to 4.47 eV, or 5% of its mean size.", "by_other_methods": {"about": "Enthalpy at 298 K, partly from measurement. The gases and the solid's free atoms are in each method, in Gaussians, with rev-vdW-DF2's vibrations. The atoms condense by their elements' measured enthalpies of sublimation (CRC Handbook, 2000), and a compound forms from its elements in rev-vdW-DF2. It has no spin–orbit coupling, whose lowering of a heavy atom would put deposition further downhill. No rate or simulation uses it. Against the tabulated enthalpies of 12 reductions of gaseous halides and oxides by H₂, the mean absolute error was 0.46 eV (20% of the mean size) in ωB97M-V, 0.55 (23%) in ωB97M(2) and 0.35 (15%) in CCSD(T). So ωB97M-V missed our pass mark (0.5 eV and 15%). On the 26 reactions by which the slabs' methods were checked, the mean absolute error was 0.72 eV (21% of the mean size) in ωB97M-V, 0.85 (25%) in ωB97M(2) and 0.32 (9.4%) in CCSD(T). On the 3 that burn ligands, the mean absolute error was 1.68 eV (2.7% of the mean size) in ωB97M-V, 1.68 (2.7%) in ωB97M(2) and 0.32 (2.1%) in CCSD(T) (on the 1 that gave a value). No scored case had Rh or Ir.", "enthalpy_at_25_°C_eV": {"CCSD(T)": -84.89, "ωB97M-V": -87.66, "ωB97M(2)": -86.66}}}, "doses": [{"dose": "Ru(C6H6)(chd)", "sum": "Ru(C6H6)(chd)(g) → Ru(s) + 2 CCHCHCCHC* + 4 H2(g)", "steps": [{"step": "Ru(C6H6)(chd)(g) → Ru(C6H6)(chd)*", "rev-vdW-DF2": [-1.96, 0.0, 3.7, 3.7, 3.6], "r²SCAN+rVV10": [-2.35, 0.0, 3.7, 3.7, 3.6], "optB88-vdW": [-1.88, 0.0, 3.7, 3.7, 3.6], "RPBE": [-0.14, 0.0, -0.2, -0.3, -0.4]}, {"step": "Ru(C6H6)(chd)* → Ru(cyclo[CCHCHCHCHCH])(chd)* + H*", "rev-vdW-DF2": [-3.16, 0.55, 9.6, 10.3, 10.8], "r²SCAN+rVV10": [-3.43, 0.55, 9.6, 10.3, 10.9], "optB88-vdW": [-3.02, 0.7, 8.1, 9.1, 9.8], "RPBE": [-2.12, 0.9, 5.9, 7.2, 8.2], "bonds_at_the_saddle": "C–H 1.58 Å", "log10_prefactor": 15.2}, {"step": "Ru(cyclo[CCHCHCHCHCH])(chd)* → Ru(chd)* + cyclo[CCHCHCHCHCH]*", "rev-vdW-DF2": [-0.2, 0.66, 6.4, 7.6, 8.4], "r²SCAN+rVV10": [-0.26, 0.72, 5.7, 7.0, 8.0], "optB88-vdW": [-0.17, 0.65, 6.5, 7.7, 8.6], "RPBE": [-0.03, 0.63, 6.7, 7.9, 8.7], "bonds_at_the_saddle": "Ru–C 2.44 Å", "log10_prefactor": 13.4}, {"step": "Ru(chd)* → Ru(cyclo[CH2CHCHCHCHCH])* + H*", "rev-vdW-DF2": [-0.67, 8.3, 9.2, 9.9], "r²SCAN+rVV10": [-0.79, 0.66, 7.3, 8.4, 9.2], "optB88-vdW": [-0.51, 0.62, 7.7, 8.8, 9.5], "RPBE": [-0.35, 0.26, 11.5, 11.9, 12.2], "bonds_at_the_saddle": "C–H 1.48 Å", "log10_prefactor": 14.2}, {"step": "Ru(cyclo[CH2CHCHCHCHCH])* → Ru* + cyclo[CH2CHCHCHCHCH]*", "rev-vdW-DF2": [-0.18, 0.59, 6.9, 7.9, 8.7], "r²SCAN+rVV10": [-0.14, 0.68, 5.9, 7.2, 8.0], "optB88-vdW": [-0.2, 0.61, 6.7, 7.8, 8.6], "RPBE": [-0.13, 0.77, 4.9, 6.4, 7.4], "bonds_at_the_saddle": "Ru–C 3.32 Å", "log10_prefactor": 13.1}, {"step": "cyclo[CH2CHCHCHCHCH]* → C6H6* + H*", "rev-vdW-DF2": [-0.8, 0.26, 10.2, 10.6, 10.9], "r²SCAN+rVV10": [-0.92, 0.22, 10.6, 10.9, 11.1], "optB88-vdW": [-0.66, 0.37, 9.1, 9.7, 10.1], "RPBE": [-0.6, 0.42, 8.5, 9.2, 9.6], "bonds_at_the_saddle": "C–H 1.16 Å", "log10_prefactor": 12.9}, {"step": "C6H6* → cyclo[CCHCHCHCHCH]* + H*", "rev-vdW-DF2": [-0.06, 8.3, 9.2, 9.8], "r²SCAN+rVV10": [-0.11, 0.6, 8.0, 8.9, 9.6], "optB88-vdW": [-0.01, 0.61, 7.9, 8.8, 9.5], "RPBE": [-0.03, 0.61, 8.0, 8.9, 9.5], "bonds_at_the_saddle": "C–H 1.63 Å", "log10_prefactor": 14.2}, {"step": "cyclo[CCHCHCHCHCH]* → cyclo[CCCHCHCHCH]* + H*", "times": "2", "rev-vdW-DF2": [-0.23, 0.48, 9.3, 10.0, 10.5], "r²SCAN+rVV10": [-0.28, 0.5, 9.0, 9.8, 10.3], "optB88-vdW": [-0.19, 0.51, 9.0, 9.8, 10.3], "RPBE": [-0.21, 0.5, 9.1, 9.8, 10.4], "bonds_at_the_saddle": "C–H 1.63 Å", "log10_prefactor": 14.2}, {"step": "cyclo[CCCHCHCHCH]* → CCHCHCHCHC*", "times": "2", "rev-vdW-DF2": [-0.62, 1.28, 0.5, 2.8, 4.4], "r²SCAN+rVV10": [-0.77, 1.32, 0.1, 2.5, 4.1], "optB88-vdW": [-0.43, 1.34, -0.1, 2.3, 4.0], "RPBE": [-0.54, 1.31, 0.2, 2.6, 4.2], "bonds_at_the_saddle": "C–C 1.86 Å", "log10_prefactor": 14.1}, {"step": "CCHCHCHCHC* → CCHCHCCHC* + H*", "times": "2", "rev-vdW-DF2": [-0.48, 0.25, 11.5, 11.8, 12.0], "r²SCAN+rVV10": [-0.53, 0.26, 11.4, 11.7, 12.0], "optB88-vdW": [-0.44, 0.28, 11.1, 11.5, 11.8], "RPBE": [-0.46, 0.27, 11.3, 11.7, 11.9], "bonds_at_the_saddle": "C–H 1.56 Å", "log10_prefactor": 14.0}, {"step": "2 H* → H2*, with no saddle by assumption", "times": "4", "note": "Many starts of H2* fell apart as they relaxed on the learned potential PET-MAD, so the simulation lets it split and rejoin with no saddle, beside any path that has one. DFT didn't test that.", "reaction_energy_eV": {"rev-vdW-DF2": 0.81, "r²SCAN+rVV10": 0.92, "optB88-vdW": 0.74, "RPBE": 0.74}}, {"step": "H2* → H2(g)", "times": "4", "rev-vdW-DF2": [0.53, 0.53, 9.0, 9.9, 10.5], "r²SCAN+rVV10": [0.68, 0.68, 7.4, 8.6, 9.4], "optB88-vdW": [0.47, 0.47, 9.6, 10.4, 10.9], "RPBE": [0.32, 0.32, 11.3, 11.8, 12.1], "log10_prefactor": 14.6}, {"step": "Ru* → Ru(s)", "reaction_energy_eV": {"rev-vdW-DF2": -0.82, "r²SCAN+rVV10": -0.86, "optB88-vdW": -0.75, "RPBE": -0.7}}]}, {"dose": "O3", "sum": "2 CCHCHCCHC* + 31/3 O3(g) → 12 CO2(g) + 3 H2O(g) + 4 O*", "steps": [{"step": "CCHCHCCHC* → CHCCHCHC* + C*", "times": "2", "rev-vdW-DF2": [-0.06, 1.31, -0.1, 2.3, 4.0], "r²SCAN+rVV10": [-0.14, 1.35, -0.5, 2.0, 3.7], "optB88-vdW": [0.0, 1.32, -0.2, 2.2, 3.9], "RPBE": [-0.02, 1.3, 0.0, 2.4, 4.1], "bonds_at_the_saddle": "C–C 1.96 Å", "log10_prefactor": 13.9}, {"step": "CHCCHCHC* → CCHCHC* + CH*", "times": "2", "rev-vdW-DF2": [-1.01, 7.2, 8.2, 9.0], "r²SCAN+rVV10": [-1.15, 0.56, 7.3, 8.3, 9.0], "optB88-vdW": [-0.9, 0.65, 6.3, 7.5, 8.3], "RPBE": [-0.92, 0.62, 6.7, 7.8, 8.5], "bonds_at_the_saddle": "C–C 1.89 Å", "log10_prefactor": 13.2}, {"step": "CCHCHC* → 2 CHC*", "times": "2", "rev-vdW-DF2": [0.2, 1.47, -1.1, 1.5, 3.4], "r²SCAN+rVV10": [0.11, 1.52, -1.6, 1.1, 3.0], "optB88-vdW": [0.28, 1.5, -1.4, 1.2, 3.1], "RPBE": [0.21, 1.53, -1.7, 1.0, 2.9], "bonds_at_the_saddle": "C–C 2.02 Å", "log10_prefactor": 14.5}, {"step": "O3(g) → 3 O*", "times": "31/3", "note": "No minimum was found for O3*, whose pieces stand for it.", "rev-vdW-DF2": [-10.74, 0.0, 5.1, 5.0, 5.0], "r²SCAN+rVV10": [-11.52, 0.0, 5.1, 5.0, 5.0], "optB88-vdW": [-10.78, 0.0, 5.1, 5.0, 5.0], "RPBE": [-9.54, 0.0, 5.1, 5.0, 5.0]}, {"step": "CHC* + O* → CHCO*", "times": "4", "rev-vdW-DF2": [0.94, 1.72, -5.5, -2.3, -0.1], "r²SCAN+rVV10": [0.98, 1.86, -7.0, -3.6, -1.1], "optB88-vdW": [0.91, 1.64, -4.6, -1.6, 0.6], "RPBE": [0.93, 1.72, -5.6, -2.4, -0.1], "bonds_at_the_saddle": "C–O 1.89 Å", "log10_prefactor": 12.8}, {"step": "CHCO* → CO* + CH*", "times": "4", "rev-vdW-DF2": [-1.21, 0.44, 8.9, 9.8, 10.3], "r²SCAN+rVV10": [-1.23, 0.53, 8.0, 9.0, 9.6], "optB88-vdW": [-1.2, 0.41, 9.2, 10.0, 10.5], "RPBE": [-1.37, 0.18, 11.7, 12.1, 12.3], "bonds_at_the_saddle": "C–C 1.73 Å", "log10_prefactor": 13.6}, {"step": "CH* + O* → HCO*", "times": "6", "rev-vdW-DF2": [1.33, 1.9, -7.3, -3.7, -1.2], "r²SCAN+rVV10": [1.44, 2.04, -8.8, -5.0, -2.3], "optB88-vdW": [1.26, 1.81, -6.4, -3.0, -0.6], "RPBE": [1.3, 1.89, -7.3, -3.7, -1.2], "bonds_at_the_saddle": "C–O 1.90 Å", "log10_prefactor": 12.9}, {"step": "HCO* → CO* + H*", "times": "6", "rev-vdW-DF2": [-0.67, 0.53, 9.0, 9.8, 10.4], "r²SCAN+rVV10": [-0.71, 0.48, 9.5, 10.3, 10.8], "optB88-vdW": [-0.6, 0.59, 8.3, 9.2, 9.9], "RPBE": [-0.81, 0.52, 9.1, 9.9, 10.5], "bonds_at_the_saddle": "C–H 1.49 Å", "log10_prefactor": 14.5}, {"step": "C* + O* → CO*", "times": "2", "rev-vdW-DF2": [0.78, 2.29, -10.9, -6.7, -3.7], "r²SCAN+rVV10": [0.95, 2.45, -12.6, -8.1, -4.9], "optB88-vdW": [0.69, 2.28, -10.8, -6.6, -3.6], "RPBE": [0.52, 2.25, -10.5, -6.4, -3.4], "bonds_at_the_saddle": "C–O 1.76 Å", "log10_prefactor": 13.4}, {"step": "CO* + O* → CO2*", "times": "12", "rev-vdW-DF2": [1.28, 1.52, -3.3, -0.5, 1.5], "r²SCAN+rVV10": [1.24, 1.58, -4.0, -1.0, 1.0], "optB88-vdW": [1.27, 1.46, -2.7, 0.1, 2.0], "RPBE": [1.4, 1.51, -3.2, -0.4, 1.6], "bonds_at_the_saddle": "C–O 1.68 Å", "log10_prefactor": 12.9}, {"step": "CO2* → CO2(g)", "times": "12", "rev-vdW-DF2": [0.86, 0.86, 7.4, 9.0, 10.1], "r²SCAN+rVV10": [1.14, 1.14, 4.4, 6.5, 8.0], "optB88-vdW": [0.79, 0.79, 8.1, 9.6, 10.6], "RPBE": [-0.15, 0.0, 13.0, 13.1, 13.1], "log10_prefactor": 16.5}, {"step": "H* + O* → OH*", "times": "6", "rev-vdW-DF2": [0.59, 1.33, -0.3, 2.1, 3.8], "r²SCAN+rVV10": [0.61, 1.43, -1.4, 1.2, 3.0], "optB88-vdW": [0.55, 1.32, -0.2, 2.1, 3.8], "RPBE": [0.6, 1.34, -0.4, 2.0, 3.7], "bonds_at_the_saddle": "O–H 1.35 Å", "log10_prefactor": 13.8}, {"step": "2 OH* → H2O* + O*", "times": "3", "rev-vdW-DF2": [0.23, 0.61, 6.4, 7.5, 8.3], "r²SCAN+rVV10": [0.36, 0.72, 5.2, 6.5, 7.4], "optB88-vdW": [0.21, 0.56, 6.9, 7.9, 8.6], "RPBE": [-0.07, 0.46, 8.0, 8.8, 9.4], "bonds_at_the_saddle": "O–H 1.05 Å, H–O 1.48 Å", "log10_prefactor": 12.8}, {"step": "H2O* → H2O(g)", "times": "3", "rev-vdW-DF2": [0.65, 0.65, 8.6, 9.6, 10.3], "r²SCAN+rVV10": [0.78, 0.78, 7.3, 8.5, 9.4], "optB88-vdW": [0.66, 0.66, 8.5, 9.6, 10.2], "RPBE": [0.26, 0.26, 12.8, 13.1, 13.1], "log10_prefactor": 15.4}]}, {"dose": "H2", "sum": "4 H2(g) + 4 O* → 4 H2O(g)", "steps": [{"step": "H2(g) → H2*", "times": "4", "rev-vdW-DF2": [-0.53, 0.0, 5.8, 5.7, 5.7], "r²SCAN+rVV10": [-0.68, 0.0, 5.8, 5.7, 5.7], "optB88-vdW": [-0.47, 0.0, 5.8, 5.7, 5.7], "RPBE": [-0.32, 0.0, 5.8, 5.7, 5.7]}, {"step": "H2* → 2 H*, with no saddle by assumption", "times": "4", "note": "Many starts of H2* fell apart as they relaxed on the learned potential PET-MAD, so the simulation lets it split and rejoin with no saddle, beside any path that has one. DFT didn't test that.", "reaction_energy_eV": {"rev-vdW-DF2": -0.81, "r²SCAN+rVV10": -0.92, "optB88-vdW": -0.74, "RPBE": -0.74}}, {"step": "H* + O* → OH*", "times": "8", "values": "as above"}, {"step": "2 OH* → H2O* + O*", "times": "4", "values": "as above"}, {"step": "H2O* → H2O(g)", "times": "4", "values": "as above"}]}]}, "competing_reactions": {"fastest_steps_of_each_reactant_and_ligand": {"Ru(C6H6)(chd)*": [{"step": "Ru(C6H6)(chd)* → Ru(cyclo[CCHCHCHCHCH])(chd)* + H*", "values": "as above"}, {"step": "Ru(C6H6)(chd)* → Ru(chd)* + C6H6*", "note": "Its top isn't a converged saddle, but is held where a learned potential's was. In DFT further bonds parted beyond its top.", "rev-vdW-DF2": [-3.29, 0.61, 8.0, 8.8, 9.4], "r²SCAN+rVV10": [-3.58, 0.59, 8.2, 9.0, 9.5], "optB88-vdW": [-3.18, 0.69, 7.0, 8.0, 8.7], "RPBE": [-2.12, 1.07, 3.0, 4.7, 5.9], "log10_prefactor": 14.1}, {"step": "Ru(C6H6)(chd)* → Ru(cyclo[CH2CHCHCHCHCH])(C6H6)* + H*", "rev-vdW-DF2": [-3.57, 0.82, 6.2, 7.4, 8.3], "r²SCAN+rVV10": [-3.92, 0.8, 6.4, 7.6, 8.4], "optB88-vdW": [-3.38, 0.89, 5.4, 6.8, 7.7], "RPBE": [-2.15, 1.04, 3.8, 5.4, 6.6], "bonds_at_the_saddle": "C–H 1.44 Å", "log10_prefactor": 14.6}, {"step": "Ru(C6H6)(chd)* → Ru(C6H6)(chd)(g)", "rev-vdW-DF2": [1.96, 1.96, -2.5, 1.1, 3.5], "r²SCAN+rVV10": [2.35, 2.35, -6.7, -2.4, 0.6], "optB88-vdW": [1.88, 1.88, -1.7, 1.7, 4.1], "RPBE": [0.14, 0.14, 13.0, 13.1, 13.1], "log10_prefactor": 18.3}], "H2*": [{"step": "H2* → 2 H*", "rev-vdW-DF2": [-0.81, 0.03, 13.0, 13.1, 13.1], "r²SCAN+rVV10": [-0.92, 0.02, 13.0, 13.1, 13.1], "optB88-vdW": [-0.74, 0.05, 12.9, 12.9, 12.9], "RPBE": [-0.74, 0.04, 13.0, 13.0, 13.0], "bonds_at_the_saddle": "H–H 1.07 Å", "log10_prefactor": 13.3}, {"step": "H2* → H2(g)", "values": "as above"}], "chd*": [{"step": "chd* → cyclo[CH2CHCHCHCHCH]* + H*", "rev-vdW-DF2": [-0.67, 0.0, 13.0, 13.1, 13.1], "r²SCAN+rVV10": [-0.71, 0.03, 13.0, 13.1, 13.1], "optB88-vdW": [-0.68, 0.0, 13.0, 13.1, 13.1], "RPBE": [-0.65, 0.0, 13.0, 13.1, 13.1], "bonds_at_the_saddle": "C–H 1.39 Å", "log10_prefactor": 13.1}, {"step": "chd* → chd(g)", "rev-vdW-DF2": [2.73, 2.73, -10.9, -5.7, -2.2], "r²SCAN+rVV10": [3.18, 3.18, -15.7, -9.7, -5.5], "optB88-vdW": [2.5, 2.5, -8.4, -3.7, -0.4], "RPBE": [0.89, 0.89, 8.7, 10.4, 11.6], "log10_prefactor": 18.3}], "C6H6*": [{"step": "C6H6* → cyclo[CCHCHCHCHCH]* + H*", "values": "as above"}, {"step": "C6H6* + O* → cyclo[CCHCHCHCHCH]* + OH*", "rev-vdW-DF2": [0.53, 1.51, -1.8, 0.8, 2.6], "r²SCAN+rVV10": [0.5, 1.58, -2.6, 0.1, 2.1], "optB88-vdW": [0.54, 1.55, -2.2, 0.5, 2.3], "RPBE": [1.59, -2.6, 0.1, 2.0], "bonds_at_the_saddle": "C–H 1.44 Å, H–O 1.19 Å", "log10_prefactor": 14.1}, {"step": "C6H6* → C6H6(g)", "rev-vdW-DF2": [2.67, 2.67, -11.5, -6.5, -3.0], "r²SCAN+rVV10": [3.08, 3.08, -15.8, -10.0, -6.0], "optB88-vdW": [2.39, 2.39, -8.5, -4.0, -0.9], "RPBE": [0.83, 0.83, 8.2, 9.7, 10.8], "log10_prefactor": 17.0}]}, "the_precursor_alone": {"about": "One dose and purge of the precursor on the clean face at 400 °C, in rev-vdW-DF2's simulation.", "gases_given_off_less_taken_up_per_nm2": {"H2(g)": 5.9, "Ru(C6H6)(chd)(g)": -1.5, "C6H6(g)": 0.31}, "left_on_each_nm2": {"CCHCHC*": 4.0, "C*": 0.49, "C2*": 0.16}, "one_of_its_routes": "Ru(C6H6)(chd)(g) → Ru(s) + 3 CCHCHC* + 4 H2(g)", "steps": [{"step": "Ru(C6H6)(chd)(g) → Ru(C6H6)(chd)*", "values": "as above"}, {"step": "Ru(C6H6)(chd)* → Ru(cyclo[CCHCHCHCHCH])(chd)* + H*", "values": "as above"}, {"step": "Ru(cyclo[CCHCHCHCHCH])(chd)* → Ru(chd)* + cyclo[CCHCHCHCHCH]*", "values": "as above"}, {"step": "Ru(chd)* → Ru(cyclo[CH2CHCHCHCHCH])* + H*", "values": "as above"}, {"step": "Ru(cyclo[CH2CHCHCHCHCH])* → Ru* + cyclo[CH2CHCHCHCHCH]*", "values": "as above"}, {"step": "cyclo[CH2CHCHCHCHCH]* → C6H6* + H*", "values": "as above"}, {"step": "C6H6* → cyclo[CCHCHCHCHCH]* + H*", "values": "as above"}, {"step": "cyclo[CCHCHCHCHCH]* → cyclo[CCCHCHCHCH]* + H*", "times": "2", "values": "as above"}, {"step": "cyclo[CCCHCHCHCH]* → CCHCHCHCHC*", "times": "2", "values": "as above"}, {"step": "CCHCHCHCHC* → CCHCHCCHC* + H*", "times": "2", "values": "as above"}, {"step": "CCHCHCCHC* → CHCCHCHC* + C*", "times": "2", "values": "as above"}, {"step": "CHCCHCHC* → CCHCHC* + CH*", "times": "2", "values": "as above"}, {"step": "CH* + C* → CHC*", "times": "2", "rev-vdW-DF2": [1.05, 1.58, -3.8, -0.8, 1.3], "r²SCAN+rVV10": [1.2, 1.72, -5.2, -2.0, 0.2], "optB88-vdW": [0.97, 1.55, -3.5, -0.6, 1.4], "RPBE": [0.96, 1.52, -3.1, -0.3, 1.7], "bonds_at_the_saddle": "C–C 1.92 Å", "log10_prefactor": 13.1}, {"step": "2 CHC* → CCHCHC*", "rev-vdW-DF2": [-0.2, 1.27, -0.8, 1.6, 3.3], "r²SCAN+rVV10": [-0.11, 1.41, -2.3, 0.4, 2.2], "optB88-vdW": [-0.28, 1.22, -0.3, 2.0, 3.6], "RPBE": [-0.21, 1.32, -1.3, 1.1, 2.9], "bonds_at_the_saddle": "C–C 2.02 Å", "log10_prefactor": 12.8}, {"step": "2 H* → H2*, with no saddle by assumption", "times": "4", "values": "as above"}, {"step": "H2* → H2(g)", "times": "4", "values": "as above"}, {"step": "Ru* → Ru(s)", "values": "as above"}]}, "by_thermodynamics": {"about": "Each reactant's most favourable overall reaction by itself or with the film, whatever its rate, among the calculated solids and this network's gases, by rev-vdW-DF2's free energy at 300 °C.", "Ru(C6H6)(chd)": {"reaction": "Ru(C6H6)(chd)(g) → Ru(s) + 17/2 C(s) + 7/2 CH4(g)", "electronic energy, and free energy at 200, 300 and 400 °C with each gas at 1 bar, in eV": {"rev-vdW-DF2": [-5.39, -7.0, -7.3, -7.58], "r²SCAN+rVV10": [-5.57, -7.17, -7.47, -7.75], "optB88-vdW": [-5.54, -7.15, -7.45, -7.73], "RPBE": [-4.44, -6.05, -6.35, -6.63]}, "agreement": "The functionals agree on the sign at 300 °C, where they differ by up to 1.12 eV, or 16% of its mean size."}, "O3": {"reaction": "3/2 Ru(s) + O3(g) → 3/2 RuO2(s)", "electronic energy, and free energy at 200, 300 and 400 °C with each gas at 1 bar, in eV": {"rev-vdW-DF2": [-6.59, -5.51, -5.3, -5.09], "r²SCAN+rVV10": [-7.4, -6.32, -6.11, -5.9], "optB88-vdW": [-7.05, -5.96, -5.75, -5.54], "RPBE": [-5.23, -4.15, -3.94, -3.73]}, "agreement": "The functionals agree on the sign at 300 °C, where they differ by up to 2.17 eV, or 41% of its mean size."}, "H2": "none"}, "decomposition_in_the_gas": {"method": "Single points in Gaussian bases in our DFT code, on PBE0-D3(BJ) structures, for the single steps that a search with the learned potential OrbMol-v2 found likeliest. Saddles have transition-state theory's rates, and bonds that break without one a ceiling, from rejoining at every collision. The rates are for 10 Pa of the vapour in 100 Pa of N2, and are forward ones alone, so less is lost where the products rejoin. Surfaces, chains and routes of several steps aren't counted, and can be far faster. Against 5 measured rates of silanes' and aluminium alkyls' eliminations at high pressure, the rates were off by a mean factor of 18.1 in ωB97M-V, 19.8 in PBE0-D3(BJ) and 86.0 in r²SCAN-D4. As free-energy barriers, in ωB97M-V, 8 differences between them of over 0.2 eV (0.68 on average) were 29% off, and 100% had the right sign. So ωB97M-V missed our pass mark (tenfold, with differences under 50% off and 85% right in sign). No transition metal's rate was checked, nor the slowing at low pressure. These rates aren't in the simulation.", "Ru(C6H6)(chd)": {"fastest_at_400_°C": "Ru(C6H6)(chd) → Ru(chd) + C6H6", "doubts": ["A cyclic diene can pass its hydrogens to the metal and on to another ligand, or lose them as H2, in several steps, which the total lacks.", "Some of these results are doubtful; see the notes after them."], "log10 of a ceiling on the calculated channels' forward rate per second at 200, 300 and 400 °C": {"ωB97M-V": [-14.0, -8.3, -4.3], "PBE0-D3(BJ)": [-14.0, -8.3, -4.3], "r²SCAN-D4": [-15.0, -9.1, -5.0], "ωB97M(2)": [-20.2, -13.4, -8.6], "CCSD(T)": [-17.6, -11.3, -6.8]}, "notes_on_the_results": {"doubts": ["ωB97M-V's energy of Ru(C6H6)(chd) → Ru(chd) + C6H6 is 33 kJ/mol below CCSD(T)'s 338 (both electronic), so the main value is unsure.", "The energy of Ru(C6H6)(chd) → Ru(chd) + C6H6 by ωB97M(2) lies 47 kJ/mol outside the other functionals' 305 to 314 (all electronic). Either side may be wrong."]}}, "O3": {"fastest_at_400_°C": "O3 → O2 + O", "log10 of a ceiling on the calculated channels' forward rate per second at 200, 300 and 400 °C": {"ωB97M-V": [0.5, 1.8, 2.7], "PBE0-D3(BJ)": [0.5, 1.8, 2.7], "r²SCAN-D4": [-1.4, 0.2, 1.4], "ωB97M(2)": [0.3, 1.6, 2.5], "CCSD(T)": [-1.6, 0.1, 1.3]}}, "H2": {"fastest_at_400_°C": "H2 → 2 H", "log10 of a ceiling on the calculated channels' forward rate per second at 200, 300 and 400 °C": {"ωB97M-V": [-39.8, -31.6, -25.8], "PBE0-D3(BJ)": [-38.0, -30.1, -24.5], "r²SCAN-D4": [-39.4, -31.3, -25.6], "ωB97M(2)": [-39.8, -31.6, -25.8], "CCSD(T)": [-40.2, -31.9, -26.1]}}}}, "simulated_growth": {"about": "Simulated every 25 °C. Growth is the metal's atoms a nm² in the last cycle, and counts from 0.15. It's unlimited, as in chemical vapour deposition, if it's over 30 or if a dose of the precursor by itself still deposits over a quarter as much after 200 to 1,900 s of it, on the shared steps, which lack any traps or routes that this cycle's add. That deposit may then still be changing, by tenfold or more. What one reactant deposits otherwise is named at about that share, and etching is a net loss of the metal. Such rates assume an endless supply of gas. Self-limited growth needn't be saturated, since the cycle may clear the residues that stop a reactant by itself. A window is where growth is self-limited, the metal's share of the deposit is within 9 at.% of the film's, the precursor doesn't go on depositing with its residues, and no foreign solid is named. One is named only if it's favoured at the end of every dose (in unlimited growth, of the precursor's), among the elements and the incomplete set of compounds, nearly all binary, that were calculated. The face also has to hold over one atom a nm² of each of its foreign elements, even if only in whole ligands, so a solid may be favoured within a window too. Of several, the one that gains most for each of its atoms is named, though another may be more stable. All four functionals put every checked deposition from a halide, a carbonyl or RuO4 too far uphill, by about half of its enthalpy's mean size, so a lack of growth, or etching, may be false even where they agree.", "doubt": "The precursor's carbon has no sink in the model's main runs, so any that stays shuts the face, and limits the growth by assumption. A lack of deposition by the precursor alone, or a window's upper end, is therefore no sign that it's stable. In the other limit, if its carbon can also become graphite with no barrier, which may be too easy, the precursor alone first goes on depositing at 325 °C in rev-vdW-DF2. Only bare C atoms and chains become graphite, so any other fragments can jam the face, and delay that by over 100 K. RuO3 leaves as fast as its vapour pressure in the model allows at 650 °C in r²SCAN+rVV10. That rate is an upper bound, and the pressure can be several powers of ten off, so any etching, onset or end of growth there is unsure. Growth counts as self-limited at 125 to 200 and 325 to 650 °C in r²SCAN+rVV10, though it's unlimited at a lower temperature. Only thresholds tell the two apart, so it may still rise in step with the dose. Up to 400 °C the film is etched as RuO4 in only some functionals (325 to 400 °C in RPBE), so that may be their error. Near or below the simulated amounts of O*, DFT's layers rebuild the face or react, so their saturation is unsure, and a real face may go on reacting. Whether rev-vdW-DF2 has a window rests on which adsorbates are assumed to crowd each other.", "rev-vdW-DF2": {"outcomes": {"50 to 75 °C": "no growth of Ru", "100 °C": "self-limited growth", "125 to 150 °C": "no growth of Ru", "175 °C": "self-limited growth", "200 to 225 °C": "no growth of Ru", "250 to 600 °C": "self-limited growth", "625 to 650 °C": "etching"}, "°C": [100, 150, 200, 250, 300, 350, 400], "Ru in a cycle": [0.39, 0.07, 0, 1.4, 1.4, 1.7, 1.8], "Ru from the precursor alone, with no sink for its carbon": [0.028, 0.0064, 0, 0, 0, 0, 0], "Ru from the precursor alone, if its residues can form solids, and its carbon graphite, with no barrier": [0.028, 0.0064, 0, 0, 0.039, 2.9, 6.9], "earlier_cycles_that_did_grow_where_the_last_doesn't,_if_ten_or_more": {"50 °C": 13, "75 °C": 40, "125 °C": 44}, "C left in broken ligands by its first dose": [15, 15, 15, 15, 16, 17, 17], "at_75_°C_where_the_cycles_give_no_growth": {"left_on_each_nm2": {"H*": 6.5, "O*": 6.3, "CCHCHC*": 3.7, "CH*": 0.32}, "most_limiting_step": "CHCHCHC* → CHCHC* + CH*, in the dose and purge of H2. Its barrier on the bare face is 0.75 eV. Made ten times faster both ways, it raises the growth a few cycles later from 0.14 to 0.28, the most of 37 tried that pile up no residue. Over the last 20 of 200 more cycles the mean growth is 0.52 with that haste, and 0.14 without."}}, "r²SCAN+rVV10": {"°C": [100, 150, 200, 250, 300, 350, 400], "Ru in a cycle": [0.42, 0.85, 4.5, 0, 0.034, 1.8, 2.0], "Ru from the precursor alone, with no sink for its carbon": [0.99, 0.0065, 0, 0, 0, 0, 0], "Ru from the precursor alone, if its residues can form solids, and its carbon graphite, with no barrier": [1.0, 0.008, 0, 0, 0.01, 0.27, 3.6], "still_changing_in_the_last_cycle": "125 °C", "earlier_cycles_that_did_grow_where_the_last_doesn't,_if_ten_or_more": {"75 °C": 17}, "C left in broken ligands by its first dose": [15, 15, 15, 17, 17, 18, 18], "at_75_°C_where_the_cycles_give_no_growth": {"left_on_each_nm2": {"H*": 12, "O*": 7.4, "CCHCHC*": 3.9, "CH*": 0.28}, "most_limiting_step": "CHCHCHC* → CHCHC* + CH*, in the dose and purge of H2. Its barrier on the bare face is 0.78 eV. Made ten times faster both ways, it raises the growth a few cycles later from 0.085 to 0.18, the most of 34 tried that pile up no residue. Over the last 20 of 200 more cycles the mean growth is 0.4 with that haste, and 0.084 without."}}, "optB88-vdW": {"outcomes": {"50 to 75 °C": "no growth of Ru", "100 to 125 °C": "self-limited growth", "150 to 175 °C": "no growth of Ru", "200 to 575 °C": "self-limited growth", "600 °C": "no growth of Ru", "625 to 650 °C": "etching"}, "°C": [100, 150, 200, 250, 300, 350, 400], "Ru in a cycle": [0.24, 0.067, 0.55, 1.3, 1.3, 1.4, 1.5], "Ru from the precursor alone, with no sink for its carbon": [0.0075, 0, 0, 0, 0, 0, 0], "Ru from the precursor alone, if its residues can form solids, and its carbon graphite, with no barrier": [0.0075, 0, 0, 0.015, 1.1, 2.7, 7.9], "still_changing_in_the_last_cycle": "100 to 125 °C", "C left in broken ligands by its first dose": [15, 15, 15, 15, 15, 15, 15], "at_75_°C_where_the_cycles_give_no_growth": {"left_on_each_nm2": {"O*": 7.0, "H*": 4.2, "CCHCHC*": 2.7, "cyclo[CCCHCHCHCH]*": 0.66}, "most_limiting_step": "CHCHCHC* → CHCHC* + CH*, in the dose and purge of H2. Its barrier on the bare face is 0.79 eV. Made ten times faster both ways, it raises the growth a few cycles later from 0.088 to 0.18, the most of 37 tried that pile up no residue. Over the last 20 of 200 more cycles the mean growth is 0.27 with that haste, and 0.087 without."}}, "RPBE": {"outcomes": {"50 to 275 °C": "no growth of Ru", "300 to 650 °C": "etching"}, "°C": [100, 150, 200, 250, 300, 350, 400], "Ru in a cycle": [0, 0, 0, 0, -0.22, -0.33, -0.47], "Ru from the precursor alone, with no sink for its carbon": [0, 0, 0, 0, 0, 0, 0], "Ru from the precursor alone, if its residues can form solids, and its carbon graphite, with no barrier": [0, 0, 0, 0, 0, 0, 0], "C left in broken ligands by its first dose": [0, 0, 0, 0, 0, 0, 0], "at_275_°C_where_the_cycles_give_no_growth": {"left_on_each_nm2": {"O*": 4.3}}}, "rev-vdW-DF2, if every adsorbate crowds every other": {"50 to 150 °C": "no growth of Ru, with solid RuO2 favoured", "175 to 350 °C": "no growth of Ru, with solid C favoured", "375 to 450 °C": "self-limited growth, with solid C favoured", "475 to 600 °C": "self-limited growth", "625 to 650 °C": "etching"}}, "one_simulated_cycle": {"about": "Cycle 3 of rev-vdW-DF2's simulation at 300 °C, on each nm². Only the largest amounts are given.", "doses": [{"dose": "Ru(C6H6)(chd)", "gases_given_off_less_taken_up": {"H2(g)": 5.4, "Ru(C6H6)(chd)(g)": -1.4, "C6H6(g)": 0.13, "CO(g)": 0.061}, "left_after_its_purge": {"O*": 2.8, "CCHCHCCHC*": 1.5, "CCHCHC*": 1.2, "C*": 0.44, "CCHCHCC*": 0.23}}, {"dose": "O3", "gases_given_off_less_taken_up": {"O2(g)": 24000000, "O3(g)": -16000000, "CO2(g)": 16, "H2O(g)": 3.7}, "left_after_its_purge": {"O*": 13}}, {"dose": "H2", "gases_given_off_less_taken_up": {"H2(g)": -10, "H2O(g)": 10}, "left_after_its_purge": {"O*": 2.9}}]}, "simulated_window_up_to_400_°C": {"rev-vdW-DF2": "100, 175 and 250 to 400 °C", "r²SCAN+rVV10": "125 to 200 and 325 to 400 °C", "optB88-vdW": "100 to 125 and 200 to 400 °C", "RPBE": "none", "agreement": "The functionals disagree on whether there is one.", "rev-vdW-DF2, if every adsorbate crowds every other": "none", "what the precursor's own deposition leaves of each window if its carbon can also become graphite with no barrier": {"rev-vdW-DF2": "100, 175 and 250 to 300 °C", "r²SCAN+rVV10": "125 to 200 and 325 to 350 °C", "optB88-vdW": "100 to 125 and 200 to 275 °C"}, "caveat": "Within rev-vdW-DF2's window, a long dose of the precursor by itself favours solid C. It might go on decomposing on that solid, which the model can't show, so a real window may end far lower.", "solids_within_a_cycle": "At 300 °C rev-vdW-DF2 favours solid C after Ru(C6H6)(chd), by 0.55 eV an atom; and RuO2 after O3, by 0.71 eV an atom. The model keeps such atoms on top, for another dose to remove, so a real film may be less pure, or that solid."}}